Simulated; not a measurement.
{"formula": "CaAgP3O9", "space_group": "P-1", "property": "band gap under pressure", "method": {"name": "r²SCAN, from cells of slightly less and more volume with the shape and atoms relaxed, at 0 K", "program": "dft", "known_error": "In our tests of r²SCAN on nine mostly stiff crystals without moments, the gap's dE/d ln V was on average 1.0 eV from the measured one and its dE/dP 7 meV per GPa, though a soft crystal's error per GPa can be many times that."}, "notes": ["The remaining notes are on the crystal's structure and ground state.", "r²SCAN puts Cu's and Ag's filled d levels too high, so such a compound's gap is typically 0.8 to 1.5 eV too narrow, and can close."], "caution": "Some of these results are doubtful; see the notes after them.", "structure": {"cell": {"a": 6.735, "b": 6.982, "c": 7.732, "alpha": 83.08, "beta": 82.16, "gamma": 83.71}, "sites": [["Ag", "2i", 0.0173, 0.1045, 0.1628], ["Ca", "2i", 0.4929, 0.7713, 0.8655], ["P", "2i", 0.1218, 0.609, 0.2227], ["P", "2i", 0.3223, 0.8277, 0.4448], ["P", "2i", 0.3274, 0.2972, 0.7802], ["O", "2i", 0.1155, 0.3632, 0.7173], ["O", "2i", 0.1776, 0.7566, 0.0712], ["O", "2i", 0.182, 0.4005, 0.2074], ["O", "2i", 0.1953, 0.6648, 0.3975], ["O", "2i", 0.2834, 0.8336, 0.6383], ["O", "2i", 0.2944, 0.009, 0.3242], ["O", "2i", 0.3273, 0.1113, 0.9011], ["O", "2i", 0.4125, 0.4539, 0.8528], ["O", "2i", 0.4483, 0.2641, 0.5917]], "relaxed_in": "r²SCAN", "starting_structure": "a guess, made by putting other elements into another crystal's structure, and relaxing or resizing it with learned potentials"}, "values": {"gap_slope_with_pressure_meV_per_GPa": null, "gap_slope_with_log_volume_eV": null, "least_direct_gap_slope_with_log_volume_eV": -0.95, "hydrostatic_bulk_modulus_GPa": 62.2}, "ground_state": {"method": "r²SCAN", "program": "dft", "energy_above_hull_meV_per_atom": 0, "band_gap_eV": 3.67, "magnetic_order": "none"}, "notes_on_the_results": {"notes": ["With 2% less and more volume (steps of 0.02 in ln V), and the shape and atoms relaxed, the pressure changes by +1.33 and −1.16 GPa, which is a bulk modulus of 62.2 GPa. Each 1% of volume changes a by 0.21%, b by 0.36% and c by 0.43%, and the angles too.", "The r²SCAN gap changes by +42 meV when squeezed and by −28 meV when stretched. Those make no single slope. The squeezed side alone gives a dE/d ln V of −2.10 eV and the stretched side −1.40, and neither counts as a result.", "The least direct gap changes by +20 meV when squeezed and by −18 meV when stretched, so its dE/d ln V is −0.95 eV and its dE/dP is 15.3 meV per GPa.", "A slope of under 1 eV in the volume is within the method's error, so even its sign is unsure."]}, "run_times": {"this_property": ["r²SCAN relaxation in a fixed cell, 9 runs (28 atoms, 120 k-points): from 25 s (2 steps) to 66 s (7 steps) on 16 vCPUs (AMD EPYC), summing to 8.2 min.", "r²SCAN single point with band energies, 3 runs (28 atoms, 36 k-points): from 18 s (bands at 68 k-points) to 21 s (bands at 74 k-points) on 16 vCPUs (AMD EPYC), summing to 58 s.", "Together these used 2.4 vCPU-hours."]}}